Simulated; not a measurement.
{"formula": "Rb3Ce3ThSe8", "space_group": "R-3m", "property": "relaxed structure and formation energy", "method": {"name": "r²SCAN+rVV10", "program": "our DFT code"}, "notes": ["A learned potential took the relaxation's first steps, and DFT finished it. No distortion of lower symmetry was looked for, except any that an order of spins or orbitals brings, so the crystal may be unstable against one.", "The values with spin–orbit coupling rest on a further run, with no atom moved and the spins started along c. All the others leave it out. In our tests on ThN and ThTe, the coupling raised the formation energy by 0.01 eV per atom in our DFT code, but by 0.06 and 0.03 in VASP.", "The hull is built from a list of measured and predicted phases of these elements, in the same method. Most of those were relaxed by a learned potential and then loosely by DFT, which in a few left the potential's cell as it was.", "In our tests the cohesive energies of Th to Cm missed by up to 1 eV per atom.", "A label such as Se1 counts that element's sites, in the structure's order.", "The formation energy is relative to bcc Rb, fcc Ce, fcc Th and trigonal Se.", "Our list of phases has no other structure of this formula, so none was compared.", "r²SCAN leaves the 4f electron of trivalent Ce at the Fermi level, which can make an insulator a metal. A partly filled 4f shell has several states in r²SCAN, and a calculation can end in one that is up to 0.1 eV per atom above the lowest.", "Thorium has no stable isotope, so this crystal is radioactive.", "r²SCAN+rVV10 can choose the wrong magnetic order, or give one to a crystal that really has none.", "The moment on Ce is the spin alone, without the orbital moment, which opposes the spin and is usually larger."], "caution": "Some of these results are doubtful; see the notes after them.", "values": {"formation_energy_eV_per_atom": -2.002, "energy_above_hull_meV_per_atom": 22, "cohesive_energy_eV_per_atom": 4.9, "band_gap_eV": 0.97, "gap_is_direct": true, "least_direct_gap_eV": 0.97, "density_g_per_cm3": 4.88, "volume_Å3_per_atom": 34.97, "magnetic_order": "ferrimagnetic", "kind_of_order_is_decided_in_this_method": false, "net_moment_μB_per_formula_unit": 1.0, "formation_energy_with_spin_orbit_eV_per_atom": -2.0, "band_gap_with_spin_orbit_eV": 0.9, "dimensions_of_bonding": 3, "is_polar": false, "nearest_neighbours_Å": {"Th–Se": 2.92, "Ce–Se": 2.98, "Rb–Se": 3.46}, "neighbours": {"Rb": "6 Se at 3.46 Å [RbSe₆ octahedron, angles 76 to 104°]", "Ce": "6 Se (2 at 2.98 and 4 at 2.99 Å) [CeSe₆ octahedron, angles 84 to 96°]", "Th": "6 Se at 2.92 Å [ThSe₆ octahedron, angles 86 to 94°]", "Se1": "3 Ce at 2.98 Å and 3 Rb at 3.46 Å", "Se2": "1 Th at 2.92 Å, 2 Ce at 2.99 Å and 2 Rb at 3.46 Å"}, "lowest_mixture_of_other_formulas": [{"formula": "RbCeSe2", "space_group": "R-3m", "share_of_atoms": 0.733, "formation_energy_eV_per_atom": -2.017, "structure_is_from": "the Materials Project"}, {"formula": "Rb2Th7Se15", "space_group": "P2_1/c", "share_of_atoms": 0.2, "formation_energy_eV_per_atom": -1.998}, {"formula": "Ce2ThSe5", "space_group": "Pnma", "share_of_atoms": 0.067, "formation_energy_eV_per_atom": -2.178, "structure_is_by_analogy": true}], "energy_above_that_mixture_meV_per_atom": 22}, "structure": {"cell": {"a": 8.718, "c": 23.907}, "sites": [["Rb", "9d", 0.5, 0, 0.5], ["Ce", "9e", 0.5, 0, 0], ["Th", "3a", 0, 0, 0], ["Se", "6c", 0, 0, 0.2662], ["Se", "18h", 0.1631, 0.8369, 0.0659]], "relaxed_in": "r²SCAN+rVV10", "before_relaxation": {"source": "a calculated one from the Alexandria database", "space_group": "R-3m", "cell": {"a": 8.754, "c": 24.302}, "sites": [["Rb", "9d", 0.5, 0, 0.5], ["Ce", "9e", 0.5, 0, 0], ["Th", "3a", 0, 0, 0], ["Se", "6c", 0, 0, 0.2674], ["Se", "18h", 0.1634, 0.8366, 0.0648]]}}, "notes_on_the_results": {"notes": ["The lowest orders that were compared lie within 1 meV per magnetic atom of each other, so in this method the crystal would order only below about 10 K, if at all, unless other pairs of spins couple more strongly.", "Through its 6 Se, Ce shares edges with 4 Ce and 2 Th. Through its 6 Se, Th shares edges with 6 Ce. That count leaves out Rb.", "The relaxed crystal is itself among the listed phases, one from Alexandria.", "The magnetic order is undecided, since the lowest states are too close to rank with confidence.", "The band gap is direct, at the zone-boundary point k = (0.5, 0, 0.5). Both edges of the gap belong to the majority spin. The valence bands are as high at the zone-boundary point k = (0, 0.5, 1), to within 0.01 eV. Here k is in the reciprocal axes of the conventional cell.", "Beside the open 4f shell of trivalent Ce, the gap in r²SCAN+rVV10 usually opens at the 4f levels, and one of this size was typically a third of HSE06's in our tests."], "on_the_method": {"known_error": "On compounds with a large volume per atom in our tests, it missed measured formation enthalpies by 0.06 eV per atom and volumes by 1.7% on average. Its competing phases and elements may have used any of our builds. Put on one zero, their energies agreed within 0.13 meV per atom in nine of ten, but about one magnetic run in fifty ended in another state."}}, "run_times": {"relaxation_and_ground_state": ["The learned potential PET-MAD, first guess at the structure, which DFT may not use (15 atoms): 12 s on 4 vCPUs (AMD EPYC).", "Our DFT code, r²SCAN+rVV10 single point (15 atoms, 25 k-points, spin-polarised): 2.5 min on 4 vCPUs (Intel Xeon).", "Our DFT code, r²SCAN+rVV10 single point, 9 runs (spin-polarised): from 28 s (15 atoms, 50 k-points, light settings) to 5.7 min (30 atoms, 54 k-points) on 16 vCPUs, summing to 20 min.", "Our DFT code, r²SCAN+rVV10 relaxation (15 atoms, 50 k-points, spin-polarised, 4 steps): 2.8 min on 16 vCPUs (Intel Xeon).", "Our DFT code, r²SCAN+rVV10 single point (15 atoms, 50 k-points, light settings): 10 s on 4 vCPUs (AMD EPYC).", "Our DFT code, r²SCAN+rVV10 single point with band energies, 3 runs (15 atoms, spin-polarised): from 2.1 min (3×3×3 k-mesh, bands at 14 k-points) to 3.6 min (108 k-points, bands at 22 k-points) on 16 vCPUs, summing to 8.0 min.", "Our DFT code, r²SCAN+rVV10+SOC single point with band energies (15 atoms, 3×3×3 k-mesh, bands at 14 k-points): 4.9 min on 16 vCPUs (AMD EPYC).", "Together these used 9.7 vCPU-hours."]}}